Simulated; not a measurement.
{"formula": "Sr2FeGaO5", "space_group": "Cmc2_1", "property": "orbital make-up of the electronic states", "method": {"name": "r²SCAN+U (U = 2.5 eV on Fe), with Löwdin's projections of the states", "program": "our DFT code", "known_error": "In our tests on eleven compounds of Cr to Ni, VASP's U, which acts on other orbitals than our DFT code's, gave the d states 1 to 9 points more of the valence edge, in one made the lowest empty state another band's, and moved the d states' centre up by up to 0.4 eV and the anion's p down by up to 0.6 in the five where those were compared, while another choice of orbitals often changes a share by 10 to 60% of itself."}, "notes": ["Our DFT code projects the states on free atoms' orbitals, made orthogonal by Löwdin's method, and our own script averages over energy, so counts and shares are approximate.", "A shell's centre is the mean energy of the middle 80% of its filled states, over all its element's atoms, and its marks are the means around their 10% and 90% points. Its count includes its share of the bonds, so a formally empty shell has one too.", "What a shell has below the lowest energy that is counted, as in the 2s bands of N, O and F, is left out, so its count can be short.", "Energies are from the valence-band top, and states are counted down to −12 eV, or −17 for Ga 4s. A shell may have gaps between its marks, so its centre is a mean and needn't be a level. Weight in a distant band can pull a mark far out, and the centre too.", "The U lowers the filled states of the shell that it acts on and raises the empty ones, so these figures depend on its size.", "The shares of the highest filled and the lowest empty state are means over any states that are degenerate with them. Those within 0.3 eV can differ, since a flatter band nearby can outweigh that state.", "The rest of the states lies in shells that aren't named, such as most elements' outer s, or in no orbital, as between the atoms. Most metals' empty p shells aren't projected on, so their neighbours' counts and shares take in part of that weight.", "The empty d shell of Sr is projected on for the shares, and not for the counts.", "The d shell of Sr is wide enough to take in part of the neighbours' states, so its weight in the filled states can be too high.", "The remaining notes are on the crystal's structure and ground state.", "In our tests on oxides, the gap in r²SCAN with a U missed measured ones by 0.5 eV on average, and was about as often too wide as too narrow.", "r²SCAN+U can choose the wrong magnetic order, or give one to a crystal that really has none."], "values": {"filled_shells": {"Fe 3d": {"electrons_per_atom": 5.7, "centre_eV": -5.36, "lower_mark_eV": -6.3, "upper_mark_eV": -1.5}, "Ga 4s": {"electrons_per_atom": 0.5, "centre_eV": -5.6, "lower_mark_eV": -7.1, "upper_mark_eV": -4.4}, "Ga 4p": {"electrons_per_atom": 0.8, "centre_eV": -3.54, "lower_mark_eV": -5.0, "upper_mark_eV": -2.0}, "O 2p": {"electrons_per_atom": 5.2, "centre_eV": -2.05, "lower_mark_eV": -4.4, "upper_mark_eV": -0.6}}, "shares_within_0.3_eV_of_the_valence_band_top_percent": {"O 2p": 81, "Fe 3d": 13, "Sr 4d": 3, "the rest": 3}, "shares_within_0.3_eV_of_the_conduction_band_bottom_percent": {"Fe 3d": 86, "O 2p": 9, "Sr 4d": 2, "the rest": 2}, "shares_of_the_highest_filled_state_percent": {"O 2p": 83, "Fe 3d": 12, "Sr 4d": 3, "the rest": 2}, "shares_of_the_lowest_empty_state_percent": {"Fe 3d": 85, "Sr 4d": 6, "O 2p": 5, "the rest": 4}}, "structure": {"cell": {"a": 3.233, "b": 14.272, "c": 10.26}, "sites": [["Sr", "4a", 0, 0.1103, 0], ["Sr", "4a", 0, 0.1336, 0.3745], ["Fe", "4a", 0, 0.2206, 0.6579], ["Ga", "4a", 0, 0.4431, 0.2305], ["O", "4a", 0, 0.0518, 0.6397], ["O", "4a", 0, 0.2866, 0.0359], ["O", "4a", 0, 0.3159, 0.29], ["O", "4a", 0, 0.3504, 0.6803], ["O", "4a", 0, 0.4995, 0.8883]], "relaxed_in": "r²SCAN+U (U = 2.5 eV on Fe)", "starting_structure": "a calculated one from the Alexandria database"}, "ground_state": {"method": "r²SCAN+U", "program": "our DFT code", "energy_above_hull_meV_per_atom": 74, "magnetic_order": "antiferromagnetic"}, "run_times": {"this_property": ["Our DFT code, r²SCAN+U single point with density of states, 2 runs (36 atoms, 48 k-points, 432-point k-mesh for the density of states, spin-polarised): 5.0 to 6.1 min each on 16 vCPUs (AMD EPYC).", "Of these, the runs added for the analysis of the shells (methods run: r²SCAN+U) used 98 vCPU-minutes.", "Of these, the runs added for the analysis of the band edges (methods run: r²SCAN+U) used 80 vCPU-minutes.", "A calculation may also rest on runs that weren't added for it."]}}